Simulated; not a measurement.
{"formula": "SmFeO3", "space_group": "Pnma", "property": "electronic permittivity and Born charges", "method": {"name": "HSE06 perturbation theory, with the ions held, on the structure from r²SCAN+U (U = 2.5 eV on Fe), in its magnetic order", "program": "our DFT code", "known_error": "In our tests of HSE06 on 15 magnetic insulators, beside four in which it gave no value or didn't finish, the electronic permittivity was typically 6% from the measured one, and no crystal's mean error was much over 10%, except in two compounds of Eu, whose values were 20 and 51% too high, but no tested crystal had 4f in the core."}, "notes": ["The indices and the reflectance, at normal incidence, hold well below the gap and above the vibrations, and the polarisability is by Clausius and Mossotti's relation. A single permittivity is a mean over directions, and the single index and the reflectance follow from the mean electronic permittivity. The principal indices are listed lowest first, and the birefringence is their spread.", "Tensors have x along a and y in the plane of a and b, and a Born tensor is that of the atom at its site's listed position, with a row for each direction of the field. An element's sites are numbered in the structure's order.", "The structure's stability wasn't tested in HSE06.", "The remaining notes are on the crystal's structure and ground state.", "Sm is calculated as trivalent, with its 4f electrons held in the core, so their moment and levels are left out. Its PAW file is pslibrary's, regenerated with an added f projector that was set by agreement with VASP.", "Sm's empty 4f level may really lie below the conduction band, and narrow the gap.", "In our tests on oxides, the gap in r²SCAN with a U missed measured ones by 0.5 eV on average, and was about as often too wide as too narrow.", "r²SCAN+U can choose the wrong magnetic order, or give one to a crystal that really has none."], "caution": "The crystal's structure or ground state is in some doubt; see the notes after the results.", "structure": {"cell": {"a": 5.626, "b": 7.716, "c": 5.384}, "sites": [["Sm", "4c", 0.061, 0.25, 0.5157], ["Fe", "4a", 0, 0, 0], ["O", "4c", 0.4697, 0.25, 0.4024], ["O", "8d", 0.2012, 0.5512, 0.3]], "relaxed_in": "r²SCAN+U (U = 2.5 eV on Fe)", "starting_structure": "a measured one from the Crystallography Open Database"}, "values": {"electronic_permittivity": 5.07, "refractive_index": 2.25, "principal_refractive_indices": [2.232, 2.257, 2.268], "birefringence": 0.036, "reflectance_below_the_gap": 0.148, "electronic_polarisability_Å3_per_formula_unit": 8.03, "electronic_permittivity_tensor": [[5.14, 0, 0], [0, 4.98, 0], [0, 0, 5.1]], "born_charges_e": [{"site": "Sm", "mean": 3.94, "tensor": [[3.99, 0, -0.15], [0, 3.75, 0], [-0.27, 0, 4.09]]}, {"site": "Fe", "mean": 4.03, "tensor": [[4.09, -0.12, 0.01], [-0.09, 4.03, 0.08], [-0.2, -0.23, 3.98]]}, {"site": "O1", "mean": -2.67, "tensor": [[-2.15, 0, 0.35], [0, -3.31, 0], [0.27, 0, -2.54]]}, {"site": "O2", "mean": -2.65, "tensor": [[-2.97, 0.14, -0.5], [0.16, -2.23, 0.05], [-0.5, 0.09, -2.76]]}]}, "ground_state": {"method": "r²SCAN+U", "program": "our DFT code", "energy_above_hull_meV_per_atom": 0, "magnetic_order_without_4f_moments": "antiferromagnetic"}, "notes_on_the_results": {"notes": ["The remaining notes are on the crystal's structure and ground state.", "Learned potentials relaxed some other structures of this formula and put them higher, and DFT didn't calculate them, so one may still be lower."]}, "run_times": {"this_property": ["Our DFT code, HSE06 single point (20 atoms, 24 k-points, spin-polarised): 2.9 min on 16 vCPUs (Intel Xeon).", "Our DFT code, HSE06 DFPT permittivity and Born charges with their ground state (20 atoms, 24 k-points, spin-polarised): 10 min on 32 vCPUs (Intel Xeon).", "Together these used 6.1 vCPU-hours."]}}